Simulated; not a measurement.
{"formula": "CaTc2O8", "space_group": "P-3m1", "property": "relaxed structure and formation energy", "method": {"name": "r²SCAN+rVV10", "program": "dft", "known_error": "On layered crystals in our tests, it missed measured formation enthalpies by 0.08 eV per atom and volumes by 1.9% on average. Its competing phases and elements may have used any of our builds. Put on one zero, their energies agreed within 0.13 meV per atom in nine of ten, but about one magnetic run in fifty ended in another state."}, "notes": ["The hull is built from a list of measured and predicted phases of these elements, in the same method. Most of those were relaxed by a learned potential and then loosely by DFT, which in a few left the potential's cell as it was.", "In our tests the cohesive energies of 22 transition metals missed by 0.4 eV per atom on average, and a compound carries its elements' errors in proportion.", "The density takes Tc's mass number as 98.", "A label such as O1 counts that element's sites, in the structure's order.", "The formation energy is relative to fcc Ca, hcp Tc and O₂ molecules.", "Technetium has no stable isotope, so this crystal is radioactive.", "The gap in r²SCAN+rVV10 is typically 20 to 30% too narrow, by our tests."], "caution": "Some of these results are doubtful; see the notes after them.", "values": {"formation_energy_eV_per_atom": -1.942, "energy_above_hull_meV_per_atom": 11, "cohesive_energy_eV_per_atom": 5.42, "band_gap_eV": 3.52, "gap_is_direct": false, "least_direct_gap_eV": 3.57, "density_g_per_cm3": 3.58, "volume_Å3_per_atom": 15.34, "magnetic_order": "none", "dimensions_of_bonding": 2, "is_polar": false, "nearest_neighbours_Å": {"Tc–O": 1.69, "Ca–O": 2.33}, "neighbours": {"Ca": "6 O at 2.33 Å [CaO₆ octahedron, angles 84 to 96°]", "Tc": "4 O (1 at 1.69 and 3 at 1.72 Å) [TcO₄ tetrahedron]", "O1": "1 Tc at 1.69 Å", "O2": "1 Tc at 1.72 Å and 1 Ca at 2.33 Å"}, "shortest_distances_of_other_pairs_Å": {"Tc–Tc": 3.92}, "lowest_mixture_of_other_formulas": [{"formula": "CaTcO4", "space_group": "I4_1/a", "share_of_atoms": 0.545, "formation_energy_eV_per_atom": -2.296, "structure_is_from": "OQMD"}, {"formula": "Tc2O7", "space_group": "Pbca", "share_of_atoms": 0.409, "formation_energy_eV_per_atom": -1.387, "structure_is_from": "the Materials Project"}, {"formula": "O2", "space_group": "C2/m", "share_of_atoms": 0.045, "formation_energy_eV_per_atom": -0.068, "structure_is_from": "the Materials Project"}], "energy_above_that_mixture_meV_per_atom": -120}, "structure": {"cell": {"a": 6.28, "c": 4.939}, "sites": [["Ca", "1a", 0, 0, 0], ["Tc", "2d", "1/3", "2/3", 0.3505], ["O", "2d", "1/3", "2/3", 0.6928], ["O", "6i", 0.183, 0.817, 0.2438]], "relaxed_in": "r²SCAN+rVV10", "before_relaxation": {"source": "a calculated one from the Open Quantum Materials Database", "space_group": "P-3", "cell": {"a": 6.029, "c": 5.729}, "sites": [["Ca", "1a", 0, 0, 0], ["Tc", "2d", "1/3", "2/3", 0.3218], ["O", "2d", "1/3", "2/3", 0.6207], ["O", "6g", 0.1327, 0.3558, 0.2243]]}}, "notes_on_the_results": {"notes": ["DFT reaches this structure both by itself and after a learned potential has taken the relaxation's first steps. No distortion of lower symmetry was looked for, except any that an order of spins or orbitals brings, so the crystal may be unstable against one.", "The crystal's relaxation began in space group P-3 with 11 atoms in the primitive cell, and ended within 0.03 Å of the higher symmetry of space group P-3m1.", "Through its 6 O, Ca shares corners with 6 Tc. Through its 4 O, Tc shares corners with 3 Ca.", "The strongest bonds, judged by their lengths, form layers, and the shortest contact between those is O–O at 3.16 Å.", "The crystal lies 11 meV per atom above another structure of this formula, one built by analogy with a form of SrTc₂O₈, in space group R-3. That structure has a formation energy of −1.954 eV per atom and 14.4 Å³ per atom, and is listed with 11 atoms in its primitive cell. On its own mesh of k-points, that structure's gap is 3.4 eV in r²SCAN+rVV10.", "No moments survive from a start with parallel spins.", "The band gap is indirect, from a point near k = (0, 0.27, 0.39) to A. The least direct gap lies at A. Here k is in the reciprocal axes of the conventional cell."]}, "run_times": {"relaxation_and_ground_state": ["The learned potential PET-MAD, first guess at the structure, which DFT may not use (11 atoms): 15 s on 4 vCPUs (Intel Xeon).", "r²SCAN+rVV10 single point, 2 runs (11 atoms, spin-polarised): 13 s (4×4×4 k-mesh) and 15 s (80 k-points) on 4 vCPUs (Intel Xeon).", "r²SCAN+rVV10 relaxation, 3 runs (11 atoms): from 8 s (80 k-points, 9 steps) to 10 s (4×4×4 k-mesh, 8 steps) on 16 vCPUs (Intel Xeon), summing to 26 s.", "r²SCAN+rVV10 relaxation (11 atoms, 4×4×4 k-mesh, 5 steps): 14 s on 4 vCPUs (Intel Xeon).", "r²SCAN+rVV10 single point with band energies, 3 runs (11 atoms, 80 k-points): from 4 s (bands at 12 k-points) to 18 s (bands at 70 k-points) on 4 vCPUs, summing to 33 s.", "Together these used 13 vCPU-minutes."]}}